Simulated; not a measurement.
{"formula": "NaZn2(HPO4)(PO4)", "space_group": "P-1", "property": "electronic permittivity and Born charges", "method": {"name": "HSE06 perturbation theory, with the ions held, on the structure from r²SCAN", "program": "dft", "known_error": "In our tests of HSE06 on 19 crystals without moments, the electronic permittivity was typically 2% from the measured one, and at worst 35% too low, but no tested crystal was molecular or hydrogen-bonded."}, "notes": ["The indices and the reflectance, at normal incidence, hold well below the gap and above the vibrations, and the polarisability is by Clausius and Mossotti's relation. A single permittivity is a mean over directions, and the single index and the reflectance follow from the mean electronic permittivity. The principal indices are listed lowest first, and the birefringence is their spread.", "Tensors have x along a and y in the plane of a and b, and a Born tensor is that of the atom at its site's listed position, with a row for each direction of the field. An element's sites are numbered in the structure's order.", "The structure's stability wasn't tested in HSE06.", "The remaining notes are on the crystal's structure and ground state.", "The gap in r²SCAN is typically 20 to 30% too narrow, by our tests."], "values": {"electronic_permittivity": 2.37, "refractive_index": 1.54, "principal_refractive_indices": [1.525, 1.537, 1.558], "birefringence": 0.033, "reflectance_below_the_gap": 0.045, "electronic_polarisability_Å3_per_formula_unit": 13.4, "electronic_permittivity_tensor": [[2.38, 0.02, 0.02], [0.02, 2.4, 0.03], [0.02, 0.03, 2.34]], "born_charges_e": [{"site": "Na", "mean": 1.15, "tensor": [[1.18, 0.01, 0.01], [-0.01, 1.06, 0], [-0.06, -0.04, 1.21]]}, {"site": "Zn1", "mean": 2.13, "tensor": [[2.23, 0, -0.02], [-0.04, 2.12, -0.08], [0.19, -0.09, 2.04]]}, {"site": "Zn2", "mean": 2.09, "tensor": [[2.13, -0.02, -0.12], [0.25, 2.07, 0.15], [0.12, -0.04, 2.06]]}, {"site": "H", "mean": 0.74, "tensor": [[0.34, 0.18, 0.09], [0.27, 1.29, 0.31], [0.19, 0.51, 0.58]]}, {"site": "P1", "mean": 3.26, "tensor": [[3.38, 0.18, 0.33], [-0.23, 3.28, -0.04], [-0.26, 0.03, 3.13]]}, {"site": "P2", "mean": 3.38, "tensor": [[3.39, 0.13, 0.38], [-0.12, 3.52, -0.01], [-0.15, 0.25, 3.22]]}, {"site": "O1", "mean": -1.56, "tensor": [[-1.89, -0.47, -0.49], [-0.36, -1.6, -0.23], [-0.41, -0.26, -1.19]]}, {"site": "O2", "mean": -1.67, "tensor": [[-1.36, -0.31, 0.02], [-0.34, -2.38, 0.34], [0.04, 0.27, -1.28]]}, {"site": "O3", "mean": -1.68, "tensor": [[-1.61, -0.19, -0.52], [-0.18, -1.39, 0.43], [-0.44, 0.33, -2.05]]}, {"site": "O4", "mean": -1.4, "tensor": [[-1.0, -0.08, 0.18], [-0.03, -1.35, -0.4], [0.34, -0.48, -1.84]]}, {"site": "O5", "mean": -1.59, "tensor": [[-2.44, 0.27, 0.26], [0.33, -1.1, -0.14], [0.35, -0.15, -1.24]]}, {"site": "O6", "mean": -1.65, "tensor": [[-1.03, -0.05, -0.22], [-0.03, -2.12, 0.49], [-0.22, 0.39, -1.8]]}, {"site": "O7", "mean": -1.56, "tensor": [[-2.21, 0.37, 0.07], [0.45, -1.12, -0.01], [0.16, -0.03, -1.34]]}, {"site": "O8", "mean": -1.63, "tensor": [[-1.11, -0.04, 0.03], [0.05, -2.27, -0.81], [0.14, -0.71, -1.51]]}]}, "structure": {"cell": {"a": 5.107, "b": 8.599, "c": 8.774, "alpha": 96.76, "beta": 100.57, "gamma": 106.01}, "sites": [["Na", "2i", 0.0881, 0.3126, 0.3073], ["Zn", "2i", 0.1729, 0.8826, 0.1071], ["Zn", "2i", 0.2759, 0.3874, 0.7386], ["H", "2i", 0.4164, 0.9292, 0.6244], ["P", "2i", 0.3436, 0.7436, 0.4194], ["P", "2i", 0.408, 0.25, 0.06], ["O", "2i", 0.0896, 0.5937, 0.3469], ["O", "2i", 0.2244, 0.1153, 0.1297], ["O", "2i", 0.2258, 0.2376, 0.8911], ["O", "2i", 0.2941, 0.814, 0.5834], ["O", "2i", 0.3078, 0.7719, 0.9487], ["O", "2i", 0.368, 0.8804, 0.3205], ["O", "2i", 0.3881, 0.3049, 0.551], ["O", "2i", 0.4394, 0.4133, 0.1619]], "relaxed_in": "r²SCAN", "starting_structure": "a measured one from the Crystallography Open Database"}, "ground_state": {"method": "r²SCAN", "program": "dft", "energy_above_hull_meV_per_atom": 0, "magnetic_order": "none"}, "run_times": {"this_property": ["HSE06 single point (28 atoms, 8 k-points): 25 s on 16 vCPUs (Intel Xeon).", "HSE06 DFPT permittivity and Born charges with their ground state (28 atoms, 8 k-points, further k-points of its own for the field's response): 2.8 min on 16 vCPUs (Intel Xeon).", "Together these used 52 vCPU-minutes."]}}